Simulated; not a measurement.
{"step": "Ni(EtCp)2* → Ni(cyclo[C(CHCH3)CHCHCHCH])(EtCp)* + H*", "covered_by": "CH3*, 6 in the cell, or 3.9 a nm²", "abbreviations": {"EtCp": "ethylcyclopentadienyl, C7H9"}, "face": "NiSi(111)", "about": "Part of a network of reactions for the thermal atomic layer deposition of NiSi on itself. The slab was cut from the crystal at rev-vdW-DF2's lattice (a = 5.156, b = 3.364, c = 5.600 Å), and is 8.2 Å thick, with its lowest 57% of atoms held and Ni and Si outermost. In rev-vdW-DF2 it had the lowest surface energy, by only 1 to 3%, of 39 endings of 9 low-index faces that aren't polar, each in its smallest cell, at chemical potentials midway between those of the film's equilibria with its two neighbouring solids. In rev-vdW-DF2's tests of this slab with Cl, CO and an adatom, a finer k-mesh than the energies' moved an energy of adsorption by up to 0.01 eV (0.8%), a wider cell (where the site was the same) by 0.009 eV (0.7%), and more held layers by 0.03 eV (2.3%), where the percentages are of those energies' mean size.", "method": "Plane-wave PAW DFT in our DFT code. rev-vdW-DF2 made the structures and vibrations, from starts that learned potentials proposed, and r²SCAN+rVV10, optB88-vdW and RPBE are single points on those structures. optB88-vdW is close kin to rev-vdW-DF2, so their agreement shows little. RPBE has no dispersion, so it binds large fragments too weakly, to the slab and to each other. A star marks what is adsorbed. Energies are electronic, with no zero-point energy unless they say so. PET-MAD ran with D3 dispersion. The slab is Ni56Si64, with its lowest 68 atoms held, in a cell of 1.54 nm² by 30 Å, with a dipole correction. Its k-mesh is 2×2 shifted for structures and 3×3 shifted for energies, which are extrapolated from a Gaussian smearing of 0.2 eV. Each energy had a search for lower electronic states. rev-vdW-DF2's also tested for a magnet, and the other methods have spin only where it found one. In a bond or a structure the slab's atoms are marked (s) and the layer's (l), and z is from the slab's highest atom under the layer alone. Atoms count as bonded within 1.22 times the sum of their covalent radii plus 0.1 Å, and hollows of different stacking aren't told apart. Wavenumbers are with the slab held still, so by the reduced mass the stretch of a bond to one of its atoms is too low, by up to about half where that atom is much the lighter. The layer is held still too, so the stretch of a heavy atom's bond to one of its light atoms can be several times too low. The layer's copies are spectators, and whatever the equation names is added to them. Every structure has that same count, which stay whole on the slab but are arranged anew, and its energy is taken against the layer alone, as its own search arranged it, which needn't be the lowest way. What is added can squeeze the spectators into the rest of a small cell, which can cost more than on a wide face at this coverage. Only a metal atom that is added, bare or in a complex, may bond to spectators, and not if one of its ligands is their like. Any other bond to one counts as another species, and so as another step. Whether such a layer would form, or last at a process's temperature, isn't tested here. Each reactant and product is at its lowest found, in a cell of its own with the whole layer. But Ni(EtCp)2* was sought by landing the free molecule, so a lower form may lie behind a barrier. A path may pass through such a form, and the values still count from the given one.", "the_layer_alone_in_rev-vdW-DF2": {"copies_by_their_bonds": {"C to 1 Si": 6}}, "search": "The learned potential PET-MAD began 18 scans and 40 guesses with the bonds half made, tried tops in 64 further arrangements of the spectators, and refined the lowest. A further search put DFT's top on the clean face among the spectators. DFT tried only the lowest few paths, and a lower one may exist. Moves between sites, of the spectators too, are taken to be faster than the step.", "known_errors": ["Against 15 barriers of small molecules on Ru, Rh, Ir and NiAl, derived from measurements (three are those of functionals that match molecular beams, one of them RPBE), the mean absolute error was 0.41 eV (46% of the mean size) in rev-vdW-DF2, 0.50 (55%) in r²SCAN+rVV10, 0.35 (39%) in optB88-vdW and 0.16 (18%) in RPBE. On average rev-vdW-DF2 put the 7 from the gas 0.56 eV (77%) too low, the 5 splittings on the surface 0.29 eV (31%) too low and the 3 recombinations 0.28 eV (22%) too high. In rev-vdW-DF2, 29 differences between them of over 0.2 eV (0.87 on average) were 58% off, and 86% had the right sign. So rev-vdW-DF2 missed our pass mark (0.2 eV and 25%, with differences under 50% off and 85% right in sign). RPBE met it. Trends between faces are barely tested. No measured case had a halogen, a precursor or a large ligand, or was on Mo or a silicide.", "In all 26 whole reactions that were checked against tabulated enthalpies (of metal halides, carbonyls and RuO₄), all four methods put the way from the gaseous precursor to the film too far uphill, by a mean 1.6 to 1.9 eV a molecule (47% to 57% of the mean size). Their spread doesn't show this error, and how it's shared among the steps is unknown.", "That check is of clean faces. Among spectators only two values were checked, water's binding among O on Ru and CO's barrier to burning among O on Rh (with 0.44 of a layer, against the measured 0.5), and the mean absolute error was 0.18 eV (20% of the mean size) in rev-vdW-DF2, 0.33 (37%) in r²SCAN+rVV10, 0.18 (21%) in optB88-vdW and 0.27 (30%) in RPBE. These are too few for a pass.", "A lower arrangement may exist. A fragment that is no step's reactant has seldom had such a start.", "Of 161 random states and tops on covered faces, a search twice as long from another seed found one lower by over 0.1 eV for 29 (18%), by 1.12 eV at most, and only a higher one for 25. It found one for 1 of the 2 that had none.", "In 14 random cases with no spin in the narrower cells, VASP's r²SCAN+rVV10 gave the saddles' heights over their two ends within 0.008 eV of this program's on average (1.0% of their mean size), and 0.04 eV at worst."], "outcome": "The top is a saddle that was converged on DFT's forces, with a negative curvature along its mode. DFT relaxations from its two sides gave the structures before and after it. Those could stop at 0.05 eV/Å, so either may be a shelf and no true minimum.", "top_above_the_reactants_eV": {"covered": {"rev-vdW-DF2": 0.96, "r²SCAN+rVV10": 0.99, "optB88-vdW": 0.95, "RPBE": 0.85, "range": "0.14 eV, 15% of their mean size (0.04 eV without RPBE)"}, "clean": {"rev-vdW-DF2": 0.95, "r²SCAN+rVV10": 1.0, "optB88-vdW": 0.94, "RPBE": 0.81}}, "top_above_the_free_molecule_eV": {"covered": {"rev-vdW-DF2": -0.61, "r²SCAN+rVV10": -0.37, "optB88-vdW": -0.76, "RPBE": 1.21, "range": "1.97 eV, 267% of their mean size (0.39 eV without RPBE)", "signs": "differ, but only by RPBE's"}, "clean": {"rev-vdW-DF2": -1.2, "r²SCAN+rVV10": -1.03, "optB88-vdW": -1.27, "RPBE": 0.22}}, "rise_of_the_top_from_the_clean_face_eV": {"rev-vdW-DF2": 0.59, "r²SCAN+rVV10": 0.66, "optB88-vdW": 0.51, "RPBE": 0.98, "range": "0.47 eV, 69% of their mean size (0.15 eV without RPBE)", "signs": "agree"}, "rates": {"about": "By transition-state theory, at kT/h over the highest in free energy of the top and the two sides, with no tunnelling, diffusion or count of equivalent paths. Where two fragments meet, a constant is per site, and is to be multiplied by both coverages. The adsorbate's atoms vibrate harmonically on a rigid slab, with imaginary modes and those under 50 cm⁻¹ raised to that, which understates the entropy of what is loosely bound. They leave out the layer's own vibrations and the entropy of its arrangements. The products apart have no energy here, so no rise to them is counted.", "°C": [200, 300, 400], "forward": {"rev-vdW-DF2_zero_point_change_to_the_top_eV": -0.17, "rev-vdW-DF2_prefactor_over_the_top_at_300_°C_per_s": "1.2e+13", "log10_rate_constant_per_s": {"rev-vdW-DF2": [4.6, 6.2, 7.3], "r²SCAN+rVV10": [4.2, 5.8, 7.0], "optB88-vdW": [4.7, 6.2, 7.3], "RPBE": [5.7, 7.1, 8.1], "range": [1.5, 1.3, 1.1], "range_without_RPBE": [0.5, 0.4, 0.3]}}, "from_the_gas": {"about": "Of an ideal gas that is trapped at every collision, and then either leaves or takes this step, on 15 sites a nm². It assumes a free way to where the path begins, which may be a ready hole in the layer, so the real chance may be orders of magnitude lower.", "collisions_per_site_and_s_at_10_Pa": [5200.0, 4700.0, 4300.0], "log10_chance_per_collision_if_the_way_in_is_free": {"rev-vdW-DF2": [-0.3, -1.2, -2.0], "r²SCAN+rVV10": [-2.5, -3.3, -3.8], "optB88-vdW": [0.0, -0.2, -0.9], "RPBE": [-19.3, -17.1, -15.6], "range": [19.3, 16.9, 14.7], "range_without_RPBE": [2.5, 3.1, 2.9]}}}, "in_rev-vdW-DF2": {"apart": {"Ni(EtCp)2*": "C to 1 Si (×2)"}, "along_the_path": {"before": {"eV_against_the_top_on_the_structures_mesh": -0.53, "parting_C22–H23_Å": 1.12, "bonded": "C to 1 Si"}, "top": {"eV_against_the_top_on_the_structures_mesh": 0.0, "parting_C22–H23_Å": 1.61, "bonded": "H to 1 Si; C to 1 Si"}, "after": {"eV_against_the_top_on_the_structures_mesh": -0.24, "parting_C22–H23_Å": 2.68, "bonded": "H to 1 Si; C to 1 Si"}}, "at_the_top": {"bonds_to_the_slab_Å": {"H23–Si(s)": [1.62], "C32–Si(s)": [1.97]}, "own_bonds_Å": {"C2–C6": 1.53, "Ni1–C9": 2.1, "C6–C9": 1.5, "Ni1–C10": 2.17, "C9–C10": 1.43, "Ni1–C12": 2.12, "C10–C12": 1.42, "Ni1–C14": 2.09, "C12–C14": 1.44, "Ni1–C16": 2.07, "C9–C16": 1.45, "C14–C16": 1.42, "C18–C22": 1.5, "C22–C25": 1.39, "Ni1–C26": 2.07, "C25–C26": 1.44, "Ni1–C28": 1.92, "C26–C28": 1.44, "Ni1–C30": 2.02, "C28–C30": 1.43, "C25–C32": 1.51, "C30–C32": 1.51}, "bader_charge_e": -0.81, "bader_charges_e": {"Ni1": 0.57, "C2": 0.03, "C6": 0.07, "C9": -0.09, "C10": -0.1, "C12": -0.12, "C14": -0.12, "C16": -0.12, "C18": 0.04, "C22": -0.03, "C25": -0.02, "C26": -0.11, "C28": -0.11, "C30": -0.12, "C32": -0.54}, "work_function_eV": {"the_layer_alone": 4.24, "with_it": 3.83}, "wavenumbers_cm-1": "661i 36 41 48 54 69 78 94 101 125 155 166 173 181 212 224 247 276 291 305 349 373 412 435 459 507 575 583 603 624 635 647 734 750 762 770 776 815 821 826 844 855 861 881 888 937 945 963 972 1000 1012 1020 1026 1032 1036 1043 1050 1054 1069 1158 1191 1195 1225 1227 1249 1275 1299 1329 1336 1344 1349 1361 1363 1375 1404 1423 1427 1435 1440 1450 1456 1557 2907 2912 2942 2956 2960 2971 2980 3008 3010 3011 3060 3107 3122 3125 3129 3140 3148", "to_the_nearest_spectators_Å": ["H33–H(l) 2.12", "H29–H(l) 2.20", "H21–H(l) 2.45"], "structure_Å": "Ni1 0.00 0.00 4.54; C2 -1.68 -3.29 4.83; H3 -1.01 -3.10 3.98; H4 -1.07 -3.68 5.65; H5 -2.39 -4.08 4.53; C6 -2.44 -2.02 5.23; H7 -3.12 -2.26 6.07; H8 -3.08 -1.69 4.41; C9 -1.56 -0.87 5.65; C10 -0.38 -0.93 6.45; H11 0.09 -1.84 6.83; C12 0.11 0.39 6.62; H13 1.01 0.67 7.16; C14 -0.80 1.30 5.97; H15 -0.70 2.38 5.93; C16 -1.83 0.52 5.37; H17 -2.67 0.90 4.80; C18 2.12 3.56 3.49; H19 1.55 3.84 4.39; H20 2.49 4.49 3.03; H21 2.99 2.97 3.82; C22 1.25 2.80 2.53; H23 2.20 2.89 1.23; H24 0.48 3.39 2.02; C25 0.99 1.44 2.65; C26 1.70 0.47 3.45; H27 2.64 0.67 3.97; C28 1.15 -0.84 3.25; H29 1.61 -1.78 3.52; C30 -0.12 -0.62 2.62; H31 -0.80 -1.42 2.33; C32 -0.10 0.71 1.91; H33 -1.06 1.26 1.94; Si(s) 2.70 2.55 -0.27; Si(s) 0.21 0.42 -0.01; H(l) -3.16 1.02 1.95; H(l) 2.54 -2.95 1.89; H(l) 4.81 3.08 2.18"}}, "notes": ["In RPBE the reactant lies above the free molecule at this structure, so barriers and rates from that state mean little there."], "doubts": ["The barrier to getting through the layer from the gas has no estimate here, and may be what limits this step."], "run_times": ["a search for a fragment's layers with the learned potential PET-MAD (200 atoms): 7,613 s on 16 vCPUs (AMD EPYC).", "anneals by molecular dynamics, and relaxations with a learned potential, and not DFT (144 atoms): 77 s on one shared H100.", "relaxations with a learned potential, and not DFT (144 atoms): 1 s on one shared H100.", "rev-vdW-DF2 relaxation of a slab in our DFT code, 4 runs (144 atoms): 240 to 628 s each on 16 vCPUs (AMD EPYC, Intel Xeon).", "rev-vdW-DF2 single point on a slab in our DFT code, with a search for lower electronic states, 4 runs (144 to 177 atoms): 154 to 1,089 s each on 16 vCPUs (AMD EPYC, Intel Xeon).", "a search for a fragment's poses with the learned potential PET-MAD (153 atoms): 2,976 s on 16 vCPUs (AMD EPYC).", "a search for a step's saddles with the learned potential PET-MAD, 3 runs (153 to 177 atoms): 1,504 to 2,981 s each on 16 vCPUs (AMD EPYC, Intel Xeon).", "a search for a fragment's poses among spectators with the learned potential PET-MAD (177 atoms): 868 s on 16 vCPUs (AMD EPYC).", "rev-vdW-DF2 search for a saddle and its ends in our DFT code, with the learned potential PET-MAD choosing the steps, 3 runs (177 atoms): 1,494 to 5,688 s each on 16 vCPUs (AMD EPYC, Intel Xeon).", "r²SCAN+rVV10 single point on a slab in our DFT code, with a search for lower electronic states, 2 runs (144 to 177 atoms): 481 to 680 s each on 16 vCPUs (Intel Xeon).", "optB88-vdW single point on a slab in our DFT code, with a search for lower electronic states, 2 runs (144 to 177 atoms): 98 to 101 s each on 16 vCPUs (AMD EPYC).", "RPBE single point on a slab in our DFT code, with a search for lower electronic states, 2 runs (144 to 177 atoms): 178 to 217 s each on 16 vCPUs (Intel Xeon).", "rev-vdW-DF2 force constants of an adsorbate by finite differences in our DFT code, 6 runs (177 atoms): 1,059 to 2,897 s each on 16 vCPUs (AMD EPYC, Intel Xeon)."]}